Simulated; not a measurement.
{"formula": "Mg3WO6", "space_group": "P2_1/c", "property": "electric field gradients and quadrupole couplings", "method": {"name": "r²SCAN", "program": "dft", "known_error": "In our tests on 74 crystals, 83 quadrupole couplings of various elements lay typically 10% from the measured ones, and within 25% four times in five, though small ones can be far off."}, "notes": ["The gradients are for atoms at rest. Vzz is the tensor's principal value of largest size. A coupling is the size of eQVzz/h, for the isotope's tabulated quadrupole moment Q (Stone, IAEA, INDC(NDS)-0833, 2021). A site's number counts its element's sites in the structure's order.", "Spin–orbit coupling is left out, which can move the gradients at and beside W. In our tests it moved some heavy elements' by next to nothing, and Bi's in Bi₂Se₃ by over half.", "We haven't compared a gradient at W with measurement, so the known error doesn't cover it.", "The remaining notes are on the crystal's structure and ground state.", "In a wide-gap oxide of Ti, V, Nb, Ta, Mo or W, the gap in r²SCAN is typically 0 to 15% below the measured edge of absorption, by our tests."], "caution": "Some of these results are doubtful; see the notes after them.", "structure": {"cell": {"a": 5.095, "b": 5.3, "c": 9.093, "beta": 123.81}, "sites": [["Mg", "2a", 0, 0, 0], ["Mg", "4e", 0.2287, 0.0527, 0.7363], ["W", "2d", 0.5, 0, 0.5], ["O", "4e", 0.1316, 0.1764, 0.4456], ["O", "4e", 0.2507, 0.6978, 0.4172], ["O", "4e", 0.3925, 0.074, 0.2636]], "relaxed_in": "r²SCAN", "starting_structure": "a calculated one from the Materials Project"}, "values": {"sites": {"Mg1": {"Vzz_1e21_V_per_m2": -1.42, "asymmetry": 0.88, "Vzz_axis": "towards a neighbouring O", "isotope": "25Mg", "quadrupole_coupling_size_MHz": 6.83, "highest_NQR_line_MHz": 1.84}, "Mg2": {"Vzz_1e21_V_per_m2": -1.67, "asymmetry": 0.47, "Vzz_axis": "at 75° to its shortest bond (to O)", "isotope": "25Mg", "quadrupole_coupling_size_MHz": 8.04, "highest_NQR_line_MHz": 2.32}, "W": {"Vzz_1e21_V_per_m2": 9.92, "asymmetry": 0.98}, "O1": {"Vzz_1e21_V_per_m2": -1.14, "asymmetry": 0.53, "isotope": "17O", "quadrupole_coupling_size_MHz": 0.708, "highest_NQR_line_MHz": 0.202}, "O2": {"Vzz_1e21_V_per_m2": 0.93, "asymmetry": 0.95, "isotope": "17O", "quadrupole_coupling_size_MHz": 0.576, "highest_NQR_line_MHz": 0.153}, "O3": {"Vzz_1e21_V_per_m2": -1.8, "asymmetry": 0.74, "isotope": "17O", "quadrupole_coupling_size_MHz": 1.11, "highest_NQR_line_MHz": 0.307}}}, "ground_state": {"method": "r²SCAN", "program": "dft", "energy_above_hull_meV_per_atom": 62, "magnetic_order": "none"}, "notes_on_the_results": {"notes": ["Where the asymmetry is near 1, Vzz's sign and axis say little.", "The remaining notes are on the crystal's structure and ground state.", "Another structure of this formula, one from Alexandria in space group R-3, lies 29 meV per atom below the crystal."]}, "run_times": {"this_property": ["r²SCAN single point with electric field gradients (20 atoms, 200 k-points): 7 s on 16 vCPUs (AMD EPYC)."]}}